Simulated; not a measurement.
{"formula": "AgBiS2", "space_group": "R-3m", "property": "phonon spectrum", "method": {"name": "harmonic phonons by finite displacements in r²SCAN", "program": "Our DFT code for the forces and phonopy 4.13 for the interpolation, with our own scripts for the force constants and sums", "known_error": "In our tests of r²SCAN, 11 of 136 crystals with a measured structure had an imaginary mode, and in 7 crystals whose lowest mode was at 20i to 73i cm⁻¹, VASP's lay within 9 cm⁻¹ of it."}, "notes": ["The force constants are from frozen waves at 8 distinct wavevectors, on a superlattice that is at least 15 Å across.", "The LO–TO splitting is from Born charges and ε∞ found by perturbation theory in our DFT code with r²SCAN.", "The zone's boundary is listed only where a wave doubles the cell.", "The dispersion's lines are in the reciprocal axes of the conventional cell, and run from Γ up to the wave that doubles the primitive cell. A point with * is interpolated, which is least sure for the lowest branches, and can make a real mode imaginary. At ζ = 0 the longitudinal modes have their shift for that direction.", "A negative frequency is an imaginary one.", "Wavevectors q are in the reciprocal axes of the conventional cell.", "The vibrations are calculated without spin–orbit coupling, which can shift them with such heavy atoms.", "The remaining notes are on the crystal's structure and ground state.", "A measured crystal that otherwise matches it is reported with a distortion to a lower symmetry, which the calculated one lacks.", "A real form can lie above another if it is made at high pressure or temperature. DFT can also misrank two forms, as r²SCAN puts rutile above anatase, and hcp Co above bcc.", "r²SCAN puts Cu's and Ag's filled d levels too high, so such a compound's gap is typically 0.6 to 1.1 eV too narrow, and can close.", "With spin–orbit coupling a gap in r²SCAN is usually too narrow, so it needn't be nearer the real one than the gap without."], "caution": "Some of these results are doubtful; see the notes after them.", "structure": {"cell": {"a": 4.027, "c": 19.014}, "sites": [["Ag", "3a", 0, 0, 0], ["Bi", "3b", 0, 0, 0.5], ["S", "6c", 0, 0, 0.2524]], "relaxed_in": "r²SCAN", "starting_structure": "a measured one from the Crystallography Open Database"}, "values": {"has_imaginary_modes": true, "most_imaginary_frequency_cm-1": -47, "most_imaginary_at": "q = (0, 0, 3/2)", "highest_frequency_cm-1": 253, "optical_frequencies_at_gamma_cm-1": [61, 61, 70, 85, 85, 186, 197, 197, 253], "frequencies_at_zone_boundary_cm-1": {"q = (0, 0, 3/2)": [-47, -47, 42, 42, 52, 52, 71, 75, 206, 206, 237, 252], "q = (1/2, 0, 1/2)": [25, 54, 56, 59, 59, 77, 97, 117, 193, 209, 219, 243], "q = (0, 1/2, 1)": [44, 48, 56, 57, 68, 103, 133, 147, 182, 186, 200, 249]}, "dispersion_cm-1": {"(ζ, 0, 0)": {"ζ = 0": [0, 0, 0, 61, 62, 70, 85, 186, 197, 197, 227, 253], "ζ = 3/8*": [13, 53, 55, 58, 60, 72, 101, 151, 167, 211, 224, 243], "ζ = 3/4": [34, 37, 52, 58, 81, 90, 114, 150, 173, 189, 226, 240], "ζ = 1*": [-31, -31, 44, 44, 56, 56, 57, 83, 204, 204, 235, 253], "ζ = 9/8*": [13, 34, 41, 54, 55, 64, 80, 139, 170, 203, 234, 250], "ζ = 3/2": [44, 48, 56, 57, 68, 103, 133, 147, 182, 186, 200, 249]}, "(ζ, ζ, 0)": {"ζ = 0": [0, 0, 0, 61, 62, 70, 85, 186, 197, 197, 227, 253], "ζ = 1/6*": [34, 44, 55, 61, 70, 89, 108, 150, 170, 197, 229, 240], "ζ = 1/4": [49, 54, 58, 62, 81, 104, 135, 160, 183, 185, 208, 236], "ζ = 1/3*": [38, 52, 58, 62, 72, 97, 97, 167, 168, 207, 212, 240], "ζ = 1/2": [44, 48, 56, 57, 68, 103, 133, 147, 182, 186, 200, 249]}, "(0, 0, ζ)": {"ζ = 0": [0, 0, 0, 61, 61, 85, 85, 92, 197, 197, 235, 253], "ζ = 3/8*": [-2, -2, 24, 60, 60, 76, 76, 90, 199, 199, 235, 253], "ζ = 3/4*": [-15, -15, 45, 53, 53, 59, 59, 87, 203, 203, 235, 253], "ζ = 9/8*": [-38, -38, 42, 42, 55, 55, 61, 81, 205, 205, 236, 253], "ζ = 3/2": [-47, -47, 42, 42, 52, 52, 71, 75, 206, 206, 237, 252]}}, "density_of_states": {"bin_width_cm-1": 20, "percent_of_modes": [1, 5, 25, 13, 9, 6, 5, 4, 6, 6, 9, 8, 5], "percent_imaginary": 0.2}, "mean_frequency_cm-1": null, "zero_point_energy_meV_per_atom": null, "vibrational_entropy_J_per_K_mol_atoms": null, "isochoric_heat_capacity_J_per_K_mol_atoms": null}, "ground_state": {"method": "r²SCAN", "program": "our DFT code", "energy_above_hull_meV_per_atom": 10, "magnetic_order": "none"}, "notes_on_the_results": {"notes": ["There are imaginary modes at 2 of the 8 wavevectors that were calculated. The lowest calculated mode is 47i cm⁻¹ at q = (0, 0, 3/2). It has 99% of its kinetic energy on S, and moves the atoms mostly perpendicular to c. S moves furthest. So the crystal would distort at 0 K, unless zero-point motion prevents it. Heat can make such a structure stable, which harmonic phonons can't show.", "The optical frequencies at Γ are without the shift of the longitudinal modes, which takes none above the highest.", "The sums over the modes don't count as values, since they need every mode to be real. With every imaginary mode, which is 0.2% of all, taken as a real one of the same size, the sums over the zone give a mean frequency of 120 cm⁻¹, a zero-point energy of 22.2 meV per atom, and at 298 K an entropy of 44.1 and a heat capacity of 24.0 J/(K·mol of atoms).", "The remaining notes are on the crystal's structure and ground state.", "The crystal's relaxation began in space group P-3m1 with 12 atoms in the primitive cell, and ended within 0.03 Å of the higher symmetry of space group R-3m.", "The crystal lies 10 meV per atom above another structure of this formula, one from our own calculations in space group P3_121."]}, "run_times": {"this_property": ["Our DFT code, r²SCAN single point, 7 runs (4 atoms, 864 k-points): 12 to 37 s each on 4 vCPUs (AMD EPYC), summing to 3.5 min.", "Our DFT code, r²SCAN single point, 27 runs: from 16 s (8 atoms, 432 k-points) to 52 s (16 atoms, 216 k-points) on 16 vCPUs (AMD EPYC), summing to 14 min.", "Our DFT code, r²SCAN DFPT permittivity and Born charges with their ground state (4 atoms, 196 k-points, 784-point k-mesh for the density and further k-points of its own for the field's response): 74 s on 4 vCPUs (AMD EPYC).", "phonopy, phonon spectrum and thermal properties from given force constants (4 atoms): 2 s on 4 vCPUs (Intel Xeon).", "phonopy, phonon density of states from given force constants (4 atoms): 2 s on 4 vCPUs (Intel Xeon).", "phonopy, phonon dispersion from given force constants (4 atoms): 1 s on 4 vCPUs (Intel Xeon).", "Together these used 4.0 vCPU-hours."]}}